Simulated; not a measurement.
{"formula": "Mn2SiSe4", "space_group": "Pnma", "property": "dielectric response", "method": {"name": "r²SCAN finite displacements for the vibrations and the Born charges, by forces and Berry phases, and PBEsol+U (U = 3.9 eV on Mn) perturbation theory for the electronic permittivity, at 0 K, in its magnetic order", "program": "dft", "known_error": "In our tests on magnetic insulators, nearly all with a U, PBEsol's electronic permittivity on its own structures was typically 17% above the measured one (17 crystals, whose mean errors ran from 5 to 40%), and in CrN, where it stood in as it does here, both permittivities were about 35% above those of one measured film."}, "notes": ["The indices and the reflectance, at normal incidence, hold well below the gap and above the vibrations, and the polarisability is by Clausius and Mossotti's relation. A single permittivity is a mean over directions, and the single index and the reflectance follow from the mean electronic permittivity. The principal indices are listed lowest first, and the birefringence is their spread.", "Tensors have x along a and y in the plane of a and b, and a Born tensor is that of the atom at its site's listed position, with a row for each direction of the field. An element's sites are numbered in the structure's order.", "The listed frequencies are harmonic, at Γ and transverse, with each degenerate set given once. Stability away from Γ wasn't calculated.", "The remaining notes are on the crystal's structure and ground state.", "r²SCAN can choose the wrong magnetic order, or give one to a crystal that really has none."], "caution": "Some of these results are doubtful; see the notes after them.", "structure": {"cell": {"a": 13.281, "b": 7.755, "c": 6.238}, "sites": [["Mn", "4a", 0, 0, 0], ["Mn", "4c", 0.2313, 0.25, 0.4926], ["Si", "4c", 0.4114, 0.25, 0.9058], ["Se", "4c", 0.0696, 0.25, 0.7421], ["Se", "4c", 0.4077, 0.25, 0.2673], ["Se", "8d", 0.1679, 0.5191, 0.2493]], "relaxed_in": "r²SCAN", "starting_structure": "a calculated one from the Materials Project"}, "values": {"static_permittivity": 13.8, "electronic_permittivity": 7.69, "ionic_permittivity": 6.1, "refractive_index": 2.77, "principal_refractive_indices": [2.718, 2.724, 2.875], "birefringence": 0.156, "reflectance_below_the_gap": 0.221, "electronic_polarisability_Å3_per_formula_unit": 26.5, "static_permittivity_tensor": [[13.1, 0, 0], [0, 14.1, 0], [0, 0, 14.1]], "electronic_permittivity_tensor": [[7.42, 0, 0], [0, 7.39, 0], [0, 0, 8.26]], "born_charges_e": [{"site": "Mn1", "mean": 2.47, "tensor": [[2.1, -0.6, 0.18], [-0.48, 2.53, -0.35], [0.04, -0.14, 2.78]]}, {"site": "Mn2", "mean": 2.79, "tensor": [[3.09, 0, 0.09], [0, 2.79, 0], [-0.01, 0, 2.49]]}, {"site": "Si", "mean": 2.63, "tensor": [[2.1, 0, -0.08], [0, 2.27, 0], [-0.05, 0, 3.54]]}, {"site": "Se1", "mean": -1.95, "tensor": [[-2.45, 0, 0.05], [0, -1.45, 0], [0.16, 0, -1.95]]}, {"site": "Se2", "mean": -1.94, "tensor": [[-1.43, 0, -0.07], [0, -1.31, 0], [-0.05, 0, -3.09]]}, {"site": "Se3", "mean": -2.0, "tensor": [[-1.71, 0.27, 0], [0.36, -2.41, 0.08], [-0.07, 0.13, -1.89]]}], "infrared_active_frequencies_cm-1": [48, 58, 71, 74, 79, 80, 95, 97, 99, 108, 125, 127, 134, 141, 144, 150, 157, 157, 160, 165, 165, 173, 174, 178, 184, 190, 204, 207, 224, 227, 383, 401, 415, 431, 443], "permittivity_that_each_adds": [0.06, 0.1, 0.0, 0.02, 0.0, 0.54, 0.01, 0.06, 0.19, 0.0, 0.11, 0.19, 0.4, 0.22, 0.4, 0.96, 0.09, 0.48, 0.57, 0.2, 0.02, 0.16, 0.22, 0.12, 0.01, 0.03, 0.18, 0.0, 0.0, 0.12, 0.2, 0.15, 0.0, 0.28, 0.0], "other_optical_frequencies_cm-1": [41, 54, 58, 60, 70, 82, 83, 84, 88, 95, 97, 98, 101, 103, 108, 109, 111, 114, 116, 119, 124, 124, 134, 136, 143, 154, 154, 156, 157, 160, 161, 163, 165, 173, 183, 196, 200, 224, 225, 385, 387, 389, 392, 396, 428, 435], "highest_polar_longitudinal_frequency_cm-1": 455}, "ground_state": {"method": "r²SCAN", "program": "dft", "energy_above_hull_meV_per_atom": 7, "magnetic_order": "antiferromagnetic"}, "notes_on_the_results": {"notes": ["Perturbation theory here doesn't take r²SCAN with spin, so the electronic permittivity is PBEsol+U's, on the same structure. HSE06 gave no electronic permittivity. The response to a field didn't converge with the k-points of our usual mesh, and no finer one was run. So PBEsol stood in for HSE06, with a U of 3.9 eV on Mn. In our tests PBEsol+U's value was 8 to 34% above HSE06's in seven magnets, and 81% in one with a narrow gap, so it doesn't compare well with another crystal's in HSE06.", "Of the 6.10 that the ions add to the mean permittivity, 0.96 comes from the vibration at 150 cm⁻¹ (kinetic energy 66% Mn and 34% Se), 0.57 from that at 160 cm⁻¹ (62% Mn and 37% Se) and 0.54 from that at 80 cm⁻¹ (57% Mn and 41% Se). The polar vibrations' mean frequency, weighted by what each adds and taken over inverse squares, is 134 cm⁻¹. That leaves out those under 58 cm⁻¹, which together add only 0.06.", "The lowest optical vibration's kinetic energy is 68% Se and 27% Mn, and the highest one's 85% Si and 13% Se.", "With so narrow a gap the electronic permittivity can be far off.", "The structure's symmetry forbids piezoelectricity.", "For comparison, the crystal was relaxed again and calculated wholly in PBEsol, with a U of 3.9 eV on Mn. Its volume there is 0.3% larger. Its gap on the k-mesh is then 1.20 eV. That gives a mean electronic permittivity of 7.69 and a static one of 13.2, with the lowest vibration at 37 cm⁻¹. That relaxation, and any run in PBEsol with phonons or Berry phases, count in this record's times, but not in its values.", "A separate calculation in HSE06, on the structure that is given, and free to go on to a finer k-mesh, gave a mean electronic permittivity of 6.65.", "The remaining notes are on the crystal's structure and ground state.", "Without a U, the gap in r²SCAN of a compound with moments on an open d shell can be several times too narrow."]}, "run_times": {"this_property": ["r²SCAN finite-difference Γ-point phonons with their ground state (28 atoms, 40 k-points, spin-polarised): 57 min on 16 vCPUs (AMD EPYC).", "r²SCAN single point with Berry-phase polarisation, 26 runs (28 atoms, 90 k-points, spin-polarised): 8.5 to 18 min each on 16 vCPUs (AMD EPYC), summing to 6.0 h.", "HSE06 single point (28 atoms, 18 k-points, spin-polarised): 2.8 min on 16 vCPUs (AMD EPYC).", "HSE06 DFPT permittivity and Born charges with their ground state (28 atoms, 18 k-points, spin-polarised): 8.7 h on 32 vCPUs (AMD EPYC).", "PBEsol+U single point (28 atoms, 18 k-points, spin-polarised): 45 s on 4 vCPUs (AMD EPYC).", "PBEsol+U single point, 2 runs (28 atoms, 72 k-points, spin-polarised): 30 to 40 s each on 16 vCPUs (AMD EPYC).", "PBEsol+U single point with band energies, 4 runs (28 atoms, 72 k-points, spin-polarised): from 39 s (bands at 5 k-points) to 75 s (bands at 42 k-points) on 16 vCPUs (AMD EPYC), summing to 3.6 min.", "PBEsol+U DFPT permittivity and Born charges with their ground state (28 atoms, 40 k-points, 192-point k-mesh for the field's response in a reduced basis, spin-polarised): 12 min on 32 vCPUs (AMD EPYC).", "PBEsol+U relaxation (28 atoms, 18 k-points, spin-polarised, 5 steps): 51 s on 16 vCPUs (AMD EPYC).", "PBEsol+U DFPT Γ-point phonons, permittivity and Born charges with their ground state (28 atoms, 40 k-points, spin-polarised): 2.6 h on 32 vCPUs (AMD EPYC).", "Together these used 481 vCPU-hours."]}}